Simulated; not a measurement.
{"formula": "InAsSe", "space_group": "Pnma", "property": "lattice thermal conductivity", "of": {"temperature_K": 300}, "method": {"name": "the phonons' Boltzmann equation with three-phonon, four-phonon and isotope scattering, and wave-like tunnelling between branches, on forces from r²SCAN+rVV10", "program": "The DFT code, phono3py 4.13 and FourPhonon 1.3, with our own scripts for the force constants", "known_error": "In our test of r²SCAN+rVV10 near 300 K on 14 crystals of layers or chains, and none of molecules, it was typically a factor of 1.4 from the measured value, and mostly too high."}, "notes": ["The crystal is taken as perfectly ordered, and any mixing of its elements on one kind of site, as in a solid solution, would usually lower the conductivity, and greatly if their masses differ widely.", "The conductivity is a mean over directions, for the perfect lattice as it is at 0 K, whether or not that survives to this temperature.", "The force constants were fitted to the forces in 118 randomly displaced supercells, with Born charges found by perturbation theory with r²SCAN.", "Across weak bonds the value is the least sure: in three layered crystals, other random supercells moved it by 11 to 24%, and the ratio of the best direction to the worst by up to 37%.", "The strongest bonds set the cubic forces' share, which says little of a loosely held atom.", "The carriers' medians are weighted by the heat that each mode carries, and that of the free path needn't be the product of the other two. These medians follow whichever modes still carry the heat, so more scattering can raise them.", "The carriers' speed along a direction is only its part that way, and the figures that name no direction are of the mean.", "Branches are counted from the lowest at each wavevector.", "The phonons' mesh has 765 wavevectors, and a listed mode's share of the heat is that of all its equivalent wavevectors together. The modes nearest Γ also stand for the longer waves that the mesh misses, so their shares, and those of the lowest frequencies, depend on the mesh.", "Tunnelling between branches is in the conductivity, and is left out of the shares of the heat and of the medians.", "The grains' walls are taken to scatter every phonon. The values by axis within one grain have the bulk crystal's tunnelling.", "Wavevectors q are in the reciprocal axes of the conventional cell."], "caution": "Some of these results are doubtful; see the notes after them.", "values": {"conductivity_W_per_m_K": 5.3, "conductivity_by_axis_W_per_m_K": {"a": 4.2, "b": 11, "c": 0.95}, "isotopically_pure_conductivity_W_per_m_K": 5.4, "conductivity_in_100_nm_grains_W_per_m_K": 3.2, "conductivity_by_axis_within_one_100_nm_grain_W_per_m_K": {"a": 2.3, "b": 6.7, "c": 0.59}, "frequency_below_which_heat_is_carried_in_100_nm_grains_cm-1": {"50%": 54, "90%": 98}, "percent_of_heat_by_the_lowest_three_branches_in_100_nm_grains": 33, "lattice_thermal_diffusivity_mm2_per_s": 3.6, "isochoric_heat_capacity_MJ_per_m3_K": 1.48, "heat_carriers": {"median_free_path_nm": 49, "median_speed_km_per_s": 1.7, "median_lifetime_ps": 28, "percent_of_heat_capacity_that_carries_half_the_heat": 1.8}, "heat_carriers_along_the_best_direction": {"median_speed_km_per_s": 1.6, "median_lifetime_ps": 22, "percent_of_heat_capacity_that_carries_half_the_heat": 2.0}, "heat_carriers_along_the_worst_direction": {"median_speed_km_per_s": 1.1, "median_lifetime_ps": 37, "percent_of_heat_capacity_that_carries_half_the_heat": 0.27}, "frequency_below_which_heat_is_carried_cm-1": {"50%": 33, "90%": 88}, "percent_of_heat_by_frequency_cm-1": {"0 to 20": 29, "20 to 40": 28, "40 to 60": 13, "60 to 80": 17, "80 to 100": 7, "100 to 120": 1, "120 to 140": 0, "140 to 160": 0, "160 to 180": 0, "over 180": 5}, "percent_of_heat_by_branch": {"1": 15, "2": 16, "3": 13, "4": 16, "5": 6, "6": 3, "7 to 36": 30}, "modes_that_carry_the_most_heat": [{"branch": 4, "at": "q = (0, 1/17, 0)", "equivalent_wavevectors": 2, "frequency_cm-1": 19, "speed_km_per_s": 3.7, "lifetime_ps": 250, "percent_of_heat": 4.1}, {"branch": 4, "at": "q = (1/9, 1/17, 0)", "equivalent_wavevectors": 4, "frequency_cm-1": 24, "speed_km_per_s": 3.3, "lifetime_ps": 150, "percent_of_heat": 3.3}, {"branch": 1, "at": "q = (0, 1/17, 0)", "equivalent_wavevectors": 2, "frequency_cm-1": 10, "speed_km_per_s": 2.0, "lifetime_ps": 530, "percent_of_heat": 2.4}, {"branch": 2, "at": "q = (1/9, 0, 0)", "equivalent_wavevectors": 2, "frequency_cm-1": 10, "speed_km_per_s": 1.9, "lifetime_ps": 580, "percent_of_heat": 2.4}, {"branch": 1, "at": "q = (0, 1/17, 1/5)", "equivalent_wavevectors": 4, "frequency_cm-1": 11, "speed_km_per_s": 1.9, "lifetime_ps": 230, "percent_of_heat": 1.8}, {"branch": 3, "at": "q = (1/9, 0, 0)", "equivalent_wavevectors": 2, "frequency_cm-1": 15, "speed_km_per_s": 2.9, "lifetime_ps": 160, "percent_of_heat": 1.5}, {"branch": 3, "at": "q = (1/9, 0, 1/5)", "equivalent_wavevectors": 4, "frequency_cm-1": 15, "speed_km_per_s": 2.4, "lifetime_ps": 110, "percent_of_heat": 1.5}, {"branch": 4, "at": "q = (1/9, 1/17, 1/5)", "equivalent_wavevectors": 8, "frequency_cm-1": 27, "speed_km_per_s": 3.1, "lifetime_ps": 39, "percent_of_heat": 1.5}], "heat_capacity_weighted_anharmonic_linewidth_percent_of_frequency": 1.4, "cubic_forces_at_classical_thermal_displacements_percent_of_harmonic": 18, "four_phonon_percent_of_heat_carrying_phonons_scattering": 10, "tunnelling_percent_of_conductivity": 2}, "structure": {"cell": {"a": 7.496, "b": 3.895, "c": 11.003}, "sites": [["In", "4c", 0.1605, 0.25, 0.0845], ["As", "4c", 0.0074, 0.25, 0.4242], ["Se", "4c", 0.0491, 0.25, 0.8461]], "relaxed_in": "r²SCAN+rVV10", "starting_structure": "a calculated one from the Alexandria database"}, "ground_state": {"method": "r²SCAN+rVV10", "program": "dft", "energy_above_hull_meV_per_atom": 41, "magnetic_order": "none"}, "notes_on_the_results": {"notes": ["The conductivity would be 13% higher without four-phonon scattering, and 7% lower in the relaxation-time approximation.", "Our own correction for the longest sound waves, which phono3py's mesh samples poorly, gives 9% of the conductivity.", "By the fitted force constants, the lowest optical mode at Γ is 10 cm⁻¹, moving the atoms mostly along a, with 43% of its kinetic energy on In, 29% on Se and 28% on As; and the lowest mode of the waves that double the cell, at q = (0, 0, 1/2), is 8 cm⁻¹, moving the atoms mostly along a, with 43% of its kinetic energy on In, 29% on Se and 28% on As. Under 40 cm⁻¹ the fit can be off by tens of cm⁻¹, and can hide a weak instability.", "In its harmonic spectrum, by frozen waves, a mode at Γ or on the zone's boundary is too soft, beside the calculation's noise, to be sure of its frequency or that it's real.", "The remaining notes are on the crystal's structure and ground state.", "At its size, the gap in r²SCAN+rVV10 is typically 20 to 40% too narrow, by our tests, and can be under half the real one."]}, "run_times": {"this_property": ["Drawing of randomly displaced supercells: 2 s on 4 vCPUs (AMD EPYC).", "r²SCAN+rVV10 single point, 79 runs: from 22 s (36 atoms, 2×2×2 k-mesh) to 3.2 min (60 atoms, 18 k-points) on 4 vCPUs, summing to 85 min.", "r²SCAN+rVV10 single point, 39 runs: from 10 s (36 atoms, 2×2×2 k-mesh) to 58 s (60 atoms, 10 k-points) on 16 vCPUs, summing to 16 min.", "r²SCAN+rVV10 single point, 4 runs (60 atoms, 2×2×2 k-mesh): 3 to 4 s each on one H100 GPU, summing to 13 s.", "r²SCAN DFPT permittivity and Born charges with their ground state (12 atoms, 72 k-points, 200-point k-mesh for the density and further k-points of its own for the field's response): 3.8 min on 16 vCPUs (AMD EPYC).", "phono3py and FourPhonon, phonon Boltzmann transport with three-phonon scattering and randomly sampled four-phonon processes, after a fit of force constants to given forces (12 atoms, 765 three-phonon q-points): 3.5 min on 16 vCPUs (AMD EPYC).", "Together these used 12 vCPU-hours and 13 s of an H100."]}}